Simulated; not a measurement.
{"formula": "Ce5PrN6", "space_group": "C2/m", "property": "orbital make-up of the electronic states", "method": {"name": "r²SCAN, with Löwdin's projections of the states", "program": "our DFT code", "known_error": "In our tests on 61 crystals, our DFT code and VASP agreed within 0.05 eV on a centre and 1 point on a share nine times in ten, but another choice of orbitals often changes a share by 10 to 60% of itself, and typically moves a centre by 0.1 eV, or by 0.3 for an early metal's d and 0.7 for a metal's p."}, "notes": ["Our DFT code projects the states on free atoms' orbitals, made orthogonal by Löwdin's method, and our own script averages over energy, so counts and shares are approximate.", "A shell's centre is the mean energy of the middle 80% of its filled states, over all its element's atoms, and its marks are the means around their 10% and 90% points. Its count includes its share of the bonds, so a formally empty shell has one too.", "What a shell has below the lowest energy that is counted, as in the 2s bands of N, O and F, is left out, so its count can be short.", "Energies are from the Fermi level, and states are counted down to −12 eV. A shell may have gaps between its marks, so its centre is a mean and needn't be a level. Weight in a distant band can pull a mark far out, and the centre too.", "Densities of states are of both spins, and are converged to about 5%, except beside narrow peaks and in dips. Those at the Fermi level are averaged over about 0.1 eV, so beside a steep edge they take in its tail.", "The rest of the states lies in shells that aren't named, such as most elements' outer s, or in no orbital, as between the atoms. Most metals' empty p shells aren't projected on, so their neighbours' counts and shares take in part of that weight.", "The d shells of Ce and Pr are wide enough to take in part of the neighbours' states, so their weight in the filled states and at the Fermi level can be too high.", "These states are calculated without spin–orbit coupling, which would split Ce 4f.", "The remaining notes are on the crystal's structure and ground state.", "Pr is calculated as trivalent, with its 4f electrons held in the core, so their moment and levels are left out. Its PAW file is pslibrary's, regenerated with an added f projector that was set by agreement with VASP.", "r²SCAN leaves the 4f electron of trivalent Ce at the Fermi level, which can make an insulator a metal. A partly filled 4f shell has several states in r²SCAN, and a calculation can end in one that is up to 0.1 eV per atom above the lowest.", "r²SCAN can give a metal moments that are too large, or that the real one lacks, and can choose the wrong order."], "caution": "The crystal's structure or ground state is in some doubt; see the notes after the results.", "structure": {"cell": {"a": 6.244, "b": 10.811, "c": 6.244, "beta": 109.49}, "sites": [["Ce", "2a", 0, 0, 0], ["Ce", "4g", 0, 0.3332, 0], ["Ce", "4h", 0, 0.1666, 0.5], ["Pr", "2d", 0, 0.5, 0.5], ["N", "4i", 0.2424, 0, 0.7551], ["N", "8j", 0.2435, 0.1712, 0.2443]], "relaxed_in": "r²SCAN", "starting_structure": "a calculated one from the Alexandria database"}, "values": {"filled_shells": {"Ce 5d": {"electrons_per_atom": 1.6, "centre_eV": -2.79, "lower_mark_eV": -3.9, "upper_mark_eV": -0.7}, "Ce 4f": {"electrons_per_atom": 1.0, "centre_eV": -0.98, "lower_mark_eV": -3.0, "upper_mark_eV": -0.1}, "Pr 5d": {"electrons_per_atom": 1.6, "centre_eV": -2.49, "lower_mark_eV": -3.9, "upper_mark_eV": -0.4}, "N 2p": {"electrons_per_atom": 3.9, "centre_eV": -2.83, "lower_mark_eV": -3.8, "upper_mark_eV": -1.9}}, "states_at_the_fermi_level_per_eV_per_atom": 0.88, "mean_states_per_eV_per_atom_in_ranges_from_the_fermi_level": {"−1.5 to 0 eV": 0.29, "−0.3 to 0 eV": 0.72, "0 to 0.3 eV": 0.74, "0 to 1.5 eV": 3.08}, "shares_at_the_fermi_level_percent": {"Ce 4f": 81, "Ce 5d": 13, "Pr 5d": 4, "N 2p": 2, "the rest": 1}, "states_at_the_fermi_level_per_eV_per_atom_of_its_element": {"Ce 5d": 0.28, "Ce 4f": 1.7, "Pr 5d": 0.38, "N 2p": 0.032}}, "ground_state": {"method": "r²SCAN", "program": "our DFT code", "energy_above_hull_meV_per_atom": 2, "magnetic_order_without_the_4f_moments_of_Pr": "ferromagnetic", "kind_of_order_is_decided_in_this_method": false}, "notes_on_the_results": {"notes": ["Within 1.5 eV of the Fermi level the density of states, per eV and atom and averaged over about 0.1 eV, is highest (5.74) at +0.95 eV. It stays above half of that from +0.68 to +1.48 eV. Within 1.5 eV of the Fermi level it is lowest (0.028) at −1.20 eV.", "The remaining notes are on the crystal's structure and ground state.", "The magnetic order is undecided, since the lowest states are too close to rank with confidence."]}, "run_times": {"this_property": ["Our DFT code, r²SCAN single point with density of states (12 atoms, 294 k-points, 1,859-point k-mesh for the density of states, spin-polarised): 2.9 min on 16 vCPUs (Intel Xeon)."]}}